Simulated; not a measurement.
{"formula": "BaErAgSe3", "space_group": "Cmcm", "property": "band gap under pressure", "method": {"name": "r²SCAN+rVV10, from cells of slightly less and more volume with the shape and atoms relaxed, at 0 K", "program": "our DFT code", "known_error": "In our tests of r²SCAN on nine mostly stiff crystals without moments, the gap's dE/d ln V was on average 1.0 eV from the measured one and its dE/dP 7 meV per GPa, though a soft crystal's error per GPa can be many times that; none of those tests used our PAW files with 4f in the core."}, "notes": ["With 4f held in the core, the band edges are those of the other electrons, and the real crystal may have a 4f level between them.", "The remaining notes are on the crystal's structure and ground state.", "Er is calculated as trivalent, with its 4f electrons held in the core, so their moment and levels are left out. Its PAW file is pslibrary's, regenerated with an added f projector that was set by agreement with VASP.", "r²SCAN+rVV10 puts Cu's and Ag's filled d levels too high, so such a compound's gap is typically 0.6 to 1.1 eV too narrow, and can close."], "caution": "Some of these results are doubtful; see the notes after them.", "structure": {"cell": {"a": 4.225, "b": 14.076, "c": 10.598}, "sites": [["Ag", "4c", 0, 0.4678, 0.25], ["Ba", "4c", 0, 0.7507, 0.25], ["Er", "4a", 0, 0, 0], ["Se", "4c", 0, 0.0782, 0.25], ["Se", "8f", 0, 0.3641, 0.0473]], "relaxed_in": "r²SCAN+rVV10", "starting_structure": "a calculated one from the Open Quantum Materials Database"}, "values": {"gap_slope_with_pressure_meV_per_GPa": -31.6, "gap_slope_with_log_volume_eV": 1.64, "least_direct_gap_slope_with_log_volume_eV": 0.6, "hydrostatic_bulk_modulus_GPa": 52.0}, "ground_state": {"method": "r²SCAN+rVV10", "program": "our DFT code", "energy_above_hull_meV_per_atom": 0, "band_gap_eV": 1.58, "magnetic_order_without_4f_moments": "none"}, "notes_on_the_results": {"notes": ["With 2% less and more volume (steps of 0.02 in ln V), and the shape and atoms relaxed, the pressure changes by +1.09 and −0.99 GPa, which is a bulk modulus of 52.0 GPa. Each 1% of volume changes a by 0.27%, b by 0.42% and c by 0.31%.", "The r²SCAN+rVV10 gap changes by −34 meV when squeezed and by +32 meV when stretched, so dE/d ln V is 1.64 eV and dE/dP is −31.6 meV per GPa.", "The least direct gap changes by −13 meV when squeezed and by +11 meV when stretched, so its dE/d ln V is 0.60 eV and its dE/dP is −11.5 meV per GPa.", "A slope of under 1 eV in the volume is within the method's error, so even its sign is unsure."]}, "run_times": {"this_property": ["Our DFT code, r²SCAN+rVV10 relaxation in a fixed cell, 6 runs (12 atoms, 144 k-points): from 11 s (1 step) to 21 s (4 steps) on 16 vCPUs (AMD EPYC), summing to 1.8 min.", "Our DFT code, r²SCAN+rVV10 single point with band energies, 3 runs (12 atoms, 48 k-points, bands at 54 k-points): 12 to 13 s each on 16 vCPUs (AMD EPYC), summing to 37 s.", "Together these used 39 vCPU-minutes."]}}